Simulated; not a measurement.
{"formula": "Zn2AlO2N", "space_group": "Cmc2_1", "property": "point defect", "of": {"defect": "Mg on Al's site"}, "method": {"name": "r²SCAN supercell at one k-point, searched from several starting structures in PBEsol, corrected for its size, and set against HSE06's band edges", "program": "VASP 6.6.1, with our DFT code for the band edges and the permittivity, and pydefect 0.10.1 for the correction", "known_error": "Twenty-four acceptors' levels were 0.26 eV from measured ones on average, and mostly too deep, and localised holes were up to 0.8 eV too deep; formation energies were 0.5 eV off for Schottky and Frenkel pairs, nearly all in halides, and a like calculation of neutral oxygen vacancies was 0.8 eV off."}, "notes": ["Charges from +1 to −1 were calculated, in a supercell of 72 atoms whose images lie 9.5 Å apart. There, at one mean-value k-point, away from Γ, VASP relaxed nine defect structures with PBEsol, and then, with r²SCAN, the best at each charge that the defect held. A relaxation stops, often at its first step in the second functional, once it is predicted to gain under 4 meV more in the first or 8 meV in the second, and that gain is counted. One that runs out of steps may have up to 50 meV left. The size correction (after Kumagai and Oba) uses a static permittivity of 8.0 to 10.1 by axis.", "The remaining notes are on the crystal's structure and ground state.", "The gap of an oxide of Zn, Cd, In or tetravalent Sn in r²SCAN is often half the real one."], "caution": "Some of these results are doubtful; see the notes after them.", "structure": {"cell": {"a": 9.463, "b": 5.531, "c": 5.169}, "sites": [["Zn", "8b", 0.1594, 0.1751, 0], ["Al", "4a", 0, 0.3406, 0.4963], ["O", "8b", 0.1551, 0.1761, 0.6045], ["N", "4a", 0, 0.3548, 0.1405]], "relaxed_in": "r²SCAN", "starting_structure": "a calculated one from the Alexandria database"}, "values": {"host_band_gap_eV": 3.31, "stable_charges": [0, -1], "further_charges_may_be_stable": true, "transition_levels": [{"charges": "0/-1", "above_valence_band_eV": 1.44, "below_conduction_band_eV": 1.87, "kind": "hole localised at the defect"}], "formation_energy_with_fermi_level_at_valence_band_top_eV": {"0": 2.47, "-1": 3.91}, "formation_energy_with_fermi_level_in_mid_gap_eV": 2.26, "growth_for_these_energies": {"chemical_potentials_from_elements_at_0_K_eV": {"Mg": -2.67, "Al": -3.59}, "in_equilibrium_with": ["the phases into which the crystal would decompose, in its place", "elemental Zn", "solid Zn₃N₂ from the Materials Project", "solid ZnAl₂O₄ from the Materials Project", "solid MgO from the Materials Project", "solid ZnO from the Materials Project"]}, "unpaired_electrons": {"0": 1, "-1": 0}, "capture_of_a_carrier": {"charge_before": 0, "captures": "electron", "zero_phonon_line_eV": 1.87, "relaxation_energy_eV": 0.62, "mean_phonon_energy_meV": 67, "huang_rhys_factor": 9.3, "classical_barrier_to_nonradiative_capture_eV": 0.63, "emission_peak_if_radiative_eV": 1.25, "emission_width_at_300_K_eV": 0.52}}, "ground_state": {"method": "r²SCAN", "program": "our DFT code", "energy_above_hull_meV_per_atom": 10, "magnetic_order": "none"}, "notes_on_the_results": {"notes": ["Aligned by the mean electrostatic potential, HSE06's valence-band top lies 0.75 eV below r²SCAN's, and its conduction-band bottom 0.25 eV above r²SCAN's, whose gap is 2.31 eV with the supercell's settings. Unless it is said below, a deep level stays put while those edges move, so its depth changes by that edge's shift.", "At the level (0/−1) the hole is localised on a single N (one with 1 Al, 1 Mg and 2 Zn neighbours). Its energy is taken from the orbital that it empties, in the distorted cell with that orbital filled, since r²SCAN would spread it out, and moves with the valence-band top from r²SCAN to HSE06. It isn't clear whether one of its orbitals shifts with a band edge from r²SCAN to HSE06, which leaves its donor level unsettled.", "At a charge of −1, it has 2 O at 1.95 Å and 2 N at 1.99 Å, where Al had 2 O at 1.81 Å and 2 N at 1.84 Å. At a charge of 0 the defect has the localised hole. 54% of its orbital is on one N, with 7% on one Zn and 6% on another N nearby. The first N's bond to Al, of 1.80 Å, lengthens by 0.07 Å, its 2 bonds to Zn, of 1.90 Å, lengthen by 0.03 Å, and its bond to Mg, of 1.99 Å, lengthens by 0.12 Å.", "By these energies the crystal can't form from N₂ and O₂ at 1000 K and 1 bar (−1.03 eV for N and −1.10 eV for O), so, of the growths that its competing phases allow, the one that needs the least of those gases is taken, whether or not it is the best. These energies put the crystal 10 meV per atom above its competing phases of other formulas, which is within the functional's error, so it is taken as level with them, which narrows the chemical potentials' range or fixes them.", "At a charge of 0 the defect can capture an electron from the conduction-band bottom, which frees 1.87 eV. The atoms then move, by 1.5 amu^½ Å in mass-weighted distance, and give 0.62 eV to phonons, so the emission peaks at 1.25 eV. Of that relaxation, 0.25 eV is the correction for the cell's size, mostly for the ions' polarisation beyond it. The motion and its forces are only those within the cell. By the forces that set off that motion, the phonons' mean energy is 67 meV, and so the Huang–Rhys factor is 9.3. That makes the band 0.48 eV wide at half its height in the cold, and 0.52 eV at 300 K. The two states' parabolas cross 0.63 eV up, which is the classical barrier to capture without light. Any error in HSE06's gap passes into these energies. Stiff modes rule the phonons' mean energy, so the Huang–Rhys factor is a lower bound. In our tests in GaN, this method's emission peaks were 0.15 to 0.9 eV too low.", "By this method a hole also traps itself in the perfect crystal, by 0.30 eV, so no more than the rest of its depth binds it to the defect.", "These numbers aren't settled, and are only for information. With the Fermi level at the valence-band top, the formation energy came out at 2.55 eV at a charge of +1.", "Only the nearest neighbours are listed, so longer bonds may be left out. HSE06 often makes so wide a gap too narrow, by a few tenths of an eV or, in the widest, by over 2 eV, so levels may lie further from one edge or both than is given, and one just inside the true gap may be missed. The edges' error also passes into the formation energies of charged states, and of those with a shallow or localised carrier."]}, "run_times": {"this_property": ["Our DFT code, r²SCAN single point (12 atoms, 72 k-points): 8 s on 4 vCPUs (AMD EPYC).", "Our DFT code, HSE06 single point with band energies (12 atoms, 105 k-points, bands at 4 k-points): 80 s on 16 vCPUs (AMD EPYC).", "Our DFT code, r²SCAN single point with band energies (12 atoms, 126 k-points, bands at 4 k-points): 25 s on 4 vCPUs (Intel Xeon Platinum 8259CL).", "Our DFT code, r²SCAN DFPT Γ-point phonons, permittivity and Born charges with their ground state (12 atoms, 120 k-points, further k-points of its own for the field's response): 38 s on 16 vCPUs (AMD EPYC).", "pydefect, finite-size charge corrections, 13 runs: 2 to 3 s each on 4 vCPUs, summing to 29 s.", "Its runs, timed or not, include those on the perfect crystal, and any on an element, but not those behind its hull of competing phases."]}}